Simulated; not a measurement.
{"material": "CaSnO₃/KNbO₃ on PrScO₃(001)", "family": "junctions of perovskite oxides", "design": {"substrate": "PrScO3", "face": "001", "first": "CaSnO3", "second": "KNbO3"}, "junction": "CaSnO₃/KNbO₃ on PrScO₃(001)", "structure": "perovskite", "substrate": "PrScO₃", "face": "(001)", "method": {"program": "dft", "version": "0.2.0 for most permittivities and relaxations of superlattices", "settings": "PAW at 520 eV. Each layer is relaxed in r²SCAN as a strained bulk crystal. Its band edges are those of a dielectric-dependent hybrid, which is PBE0 with its share of exact exchange set once to the inverse of the layer's electronic permittivity in r²SCAN. r²SCAN adds the shifts from a finer k-mesh and from spin–orbit coupling. The potentials at the atoms of an r²SCAN superlattice line up the two layers, whose middles are held while the interfaces relax, and the barriers are the mean of its two interfaces'."}, "check_against_measurements": {"summary": "The barrier for holes was compared with five measured junctions (Schafranek et al., 2011; Treske et al., 2015; Baniecki et al., 2017; Kim et al., 2019; Hoffmann et al., 2026), which are too few for a verdict. Two of the five are photoemission values that their authors think 0.3 and 0.4 eV too small, and two more junctions were left out since laboratories disagree. Its mean error was 0.58 eV in a value, more than the measured values' mean size of 0.34 eV, and 0.43 eV in a change between two junctions, which beats predicting no change (0.73 eV) only through one of the five. Two barriers calculated as 1.1 eV were measured as 0.16 and 0.30 eV, and one calculated as −0.54 eV as 0.15 eV. HSE06, which hadn't been chosen beforehand, did better on the same five, with 0.37 eV in a value and 0.16 eV in a change. The barrier for electrons did worse than predicting no change, with a mean error of 1.2 eV on six junctions, whose values were derived from valence offsets and gaps, or from tunnelling fits that their authors call underestimates (Kim et al., 2017 and 2019; Cho et al., 2021). Alloys and the gaps are unchecked.", "properties": {"barrier for holes": {"bar": "missed, with too few cases, an error in a change of 0.43 eV, against a bar of 0.35 and 0.73 for predicting no change, and an error in a value of 0.58 eV, against a bar of 0.17", "least_change_taken_as_resolved": "0.75 eV"}}, "failed": {"barrier for electrons": "an error in a change of 0.83 eV, against a bar of 0.13 and 0.27 for predicting no change"}}, "warnings": "An alloy is one small ordered cell, the interfaces are undoped, and the atoms don't vibrate. Whether a layer could be grown, or would relax its strain, separate or take another structure, is untested. Each bulk layer keeps a centre of inversion, so a ferroelectric is calculated unpolarised. The superlattice's free planes can polarise. In five junctions with a titanate, barring their moves in the plane changed the r²SCAN line-up by up to 0.05 eV. Relaxed in the DFT code's r²SCAN, eleven alloys' lattice constants lay from 0.1% below to 0.8% above the interpolated ones, so an alloy's strains can be out by that much. Two B cations in equal amounts are in rock-salt order, whose gap may be far from a random alloy's. The layers share an AO plane at one interface and a BO₂ plane at the other, and the barriers are the mean of the two. Those planes leave no charge even where the cations' valences differ, so any electron gas is left out.", "definitions": "The barrier for electrons is the second layer's conduction edge less the first's, and that for holes is the first's valence edge less the second's. Of the four methods, the last is the result, and the only one that the check against measurements speaks of. The substrate only sets the lattice in the plane. Strain is positive under tension, against a lattice that in an alloy is interpolated linearly between calculated ones.", "barriers_from_the_first_layer_into_the_second_eV": {"r²SCAN": {"electrons": -0.779, "holes": -0.335}, "HSE06": {"electrons": -0.723, "holes": -0.405}, "dielectric-dependent hybrid": {"electrons": -0.888, "holes": -0.861}, "that hybrid with spin–orbit coupling": {"electrons": -0.927, "holes": -0.864}}, "calculated_alignment": "straddling (type I)", "layers": [{"material": "CaSnO₃", "is_an_ordered_model_of_an_alloy": false, "strains_along_the_cell_vectors_in_the_plane_percent": [2.06, 2.06], "principal_strains_in_the_plane_percent": [2.06, 2.06], "strain_along_the_growth_percent": -1.43, "mean_bonds_A": {"Sn–O": 2.08}, "mean_B_O_B_angles_degrees": {"in the plane": 148.9, "across the plane": 143.8}, "electronic_permittivity_r2scan": 4.0, "share_of_exact_exchange": 0.25, "orbitals_of_the_edges_r2scan": {"valence": {"O 2p": 0.992, "Sn 4d": 0.006}, "conduction": {"O 2s": 0.233, "O 2p": 0.244, "Sn 5s": 0.38, "Ca 3s": 0.006, "Ca 4s": 0.137}}, "gap_eV": {"r²SCAN": 3.0, "HSE06": 3.886, "dielectric-dependent hybrid": 4.608, "that hybrid with spin–orbit coupling": 4.611}, "structure_before_relaxing_A": {"symbols": ["O", "O", "O", "O", "O", "O", "O", "O", "O", "O", "O", "O", "Sn", "Sn", "Sn", "Sn", "Ca", "Ca", "Ca", "Ca"], "cell": [[5.708, 0.0, 0.0], [0.0, 5.708, 0.0], [0.0, 0.0, 7.813005]], "positions": [[1.2843, 1.5697, -0.195342], [4.1383, 1.2843, 0.195342], [1.5697, 4.4237, -0.195342], [4.4237, 4.1383, 0.195342], [0.285375, 0.0, 1.953251], [2.568625, 2.854, 1.953251], [1.2843, 1.5697, 4.101845], [4.1383, 1.2843, 3.71116], [1.5697, 4.4237, 4.101845], [4.4237, 4.1383, 3.71116], [-0.285375, 0.0, 5.859754], [3.139375, 2.854, 5.859754], [0.0, 0.0, 0.0], [2.854, 2.854, 0.0], [0.0, 0.0, 3.906502], [2.854, 2.854, 3.906502], [2.854, 0.0, 1.953251], [0.0, 2.854, 1.953251], [2.854, 0.0, 5.859754], [0.0, 2.854, 5.859754]]}, "structure_after_relaxing_A": {"symbols": ["O", "O", "O", "O", "O", "O", "O", "O", "O", "O", "O", "O", "Sn", "Sn", "Sn", "Sn", "Ca", "Ca", "Ca", "Ca"], "cell": [[5.708, 0.0, 0.0], [0.0, 5.708, 0.0], [0.0, 0.0, 7.796023]], "positions": [[1.154721, 1.69049, 7.381518], [4.008721, 1.16351, 0.414505], [1.699279, 4.54449, 7.381518], [4.553279, 4.01751, 0.414505], [0.595169, 0.225787, 1.949006], [2.258831, 3.079787, 1.949006], [1.154721, 1.69049, 4.312517], [4.008721, 1.16351, 3.483506], [1.699279, 4.54449, 4.312517], [4.553279, 4.01751, 3.483506], [5.112831, -0.225787, 5.847017], [3.449169, 2.628213, 5.847017], [0.0, 0.0, -0.0], [2.854, 2.854, -0.0], [0.0, 0.0, 3.898011], [2.854, 2.854, 3.898011], [2.915907, -0.272872, 1.949006], [-0.061907, 2.581128, 1.949006], [2.792093, 0.272872, 5.847017], [0.061907, 3.126872, 5.847017]]}}, {"material": "KNbO₃", "is_an_ordered_model_of_an_alloy": false, "strains_along_the_cell_vectors_in_the_plane_percent": [0.99, 0.99], "principal_strains_in_the_plane_percent": [0.99, 0.99], "strain_along_the_growth_percent": -0.37, "mean_bonds_A": {"Nb–O": 2.009}, "mean_B_O_B_angles_degrees": {"in the plane": 180.0, "across the plane": 180.0}, "electronic_permittivity_r2scan": 5.79, "share_of_exact_exchange": 0.173, "orbitals_of_the_edges_r2scan": {"valence": {"O 2p": 1.0}, "conduction": {"Nb 4d": 1.0}}, "gap_eV": {"r²SCAN": 1.885, "HSE06": 2.759, "dielectric-dependent hybrid": 2.859, "that hybrid with spin–orbit coupling": 2.821}, "structure_before_relaxing_A": {"symbols": ["O", "O", "O", "O", "O", "O", "O", "O", "O", "O", "O", "O", "Nb", "Nb", "Nb", "Nb", "K", "K", "K", "K"], "cell": [[5.708, 0.0, 0.0], [0.0, 5.708, 0.0], [0.0, 0.0, 7.944863]], "positions": [[1.2843, 1.5697, -0.19865], [4.1383, 1.2843, 0.19865], [1.5697, 4.4237, -0.19865], [4.4237, 4.1383, 0.19865], [0.285359, 0.0, 1.986216], [2.568641, 2.854, 1.986216], [1.2843, 1.5697, 4.171081], [4.1383, 1.2843, 3.773782], [1.5697, 4.4237, 4.171081], [4.4237, 4.1383, 3.773782], [-0.285359, 0.0, 5.958647], [3.139359, 2.854, 5.958647], [0.0, 0.0, 0.0], [2.854, 2.854, 0.0], [0.0, 0.0, 3.972431], [2.854, 2.854, 3.972431], [2.854, 0.0, 1.986216], [0.0, 2.854, 1.986216], [2.854, 0.0, 5.958647], [0.0, 2.854, 5.958647]]}, "structure_after_relaxing_A": {"symbols": ["O", "O", "O", "O", "O", "O", "O", "O", "O", "O", "O", "O", "Nb", "Nb", "Nb", "Nb", "K", "K", "K", "K"], "cell": [[5.708, 0.0, 0.0], [0.0, 5.708, 0.0], [0.0, 0.0, 7.962785]], "positions": [[1.42703, 1.426978, 7.962469], [4.28103, 1.427022, 0.000316], [1.42697, 4.280978, 7.962469], [4.28097, 4.281022, 0.000316], [0.000495, -8.2e-05, 1.990696], [2.853505, 2.853918, 1.990696], [1.42703, 1.426978, 3.981708], [4.28103, 1.427022, 3.981076], [1.42697, 4.280978, 3.981708], [4.28097, 4.281022, 3.981076], [5.707505, 8.2e-05, 5.972088], [2.854495, 2.854082, 5.972088], [-0.0, 0.0, 0.0], [2.854, 2.854, 0.0], [-0.0, -0.0, 3.981392], [2.854, 2.854, 3.981392], [2.854011, -2.2e-05, 1.990696], [-1.1e-05, 2.853978, 1.990696], [2.853989, 2.2e-05, 5.972088], [1.1e-05, 2.854022, 5.972088]]}}], "superlattice": {"thicknesses_A": {"CaSnO₃": 21.4, "KNbO₃": 25.9}, "atoms_held": [1, 3, 6, 8, 11, 14, 17, 20, 23, 26, 29, 31, 34, 36, 39, 42, 45, 48, 51, 53, 56, 59, 63, 66, 70, 73, 76, 79, 82, 85, 89, 92, 95, 98, 102, 105, 108, 111, 115, 118], "structure_before_relaxing_A": {"symbols": ["O", "O", "O", "O", "O", "O", "O", "O", "O", "O", "O", "O", "O", "O", "O", "O", "O", "O", "O", "O", "O", "O", "O", "O", "O", "O", "O", "O", "O", "O", "O", "O", "O", "Sn", "Sn", "Sn", "Sn", "Sn", "Sn", "Sn", "Sn", "Sn", "Sn", "Sn", "Ca", "Ca", "Ca", "Ca", "Ca", "Ca", "Ca", "Ca", "Ca", "Ca", "Ca", "O", "O", "O", "O", "O", "O", "O", "O", "O", "O", "O", "O", "O", "O", "O", "O", "O", "O", "O", "O", "O", "O", "O", "O", "O", "O", "O", "O", "O", "O", "O", "O", "O", "O", "O", "O", "O", "O", "O", "Nb", "Nb", "Nb", "Nb", "Nb", "Nb", "Nb", "Nb", "Nb", "Nb", "Nb", "Nb", "Nb", "K", "K", "K", "K", "K", "K", "K", "K", "K", "K", "K", "K", "K"], "cell": [[5.708, 0.0, 0.0], [0.0, 5.708, 0.0], [0.0, 0.0, 47.318114]], "positions": [[1.154721, 1.69049, 46.90361], [1.154721, 1.69049, 7.381518], [1.154721, 1.69049, 15.177541], [4.008721, 1.16351, 8.210528], [4.008721, 1.16351, 16.006551], [1.699279, 4.54449, 46.90361], [1.699279, 4.54449, 7.381518], [1.699279, 4.54449, 15.177541], [4.553279, 4.01751, 8.210528], [4.553279, 4.01751, 16.006551], [0.595169, 0.225787, 1.949006], [0.595169, 0.225787, 9.745029], [0.595169, 0.225787, 17.541052], [2.258831, 3.079787, 1.949006], [2.258831, 3.079787, 9.745029], [2.258831, 3.079787, 17.541052], [1.154721, 1.69049, 4.312517], [1.154721, 1.69049, 12.10854], [1.154721, 1.69049, 19.904563], [4.008721, 1.16351, 3.483506], [4.008721, 1.16351, 11.279529], [4.008721, 1.16351, 19.075552], [1.699279, 4.54449, 4.312517], [1.699279, 4.54449, 12.10854], [1.699279, 4.54449, 19.904563], [4.553279, 4.01751, 3.483506], [4.553279, 4.01751, 11.279529], [4.553279, 4.01751, 19.075552], [5.112831, 5.482213, 5.847017], [5.112831, 5.482213, 13.64304], [3.449169, 2.628213, 5.847017], [3.449169, 2.628213, 13.64304], [3.449169, 2.628213, 21.439063], [0.0, 0.0, 0.0], [0.0, 0.0, 7.796023], [0.0, 0.0, 15.592046], [2.854, 2.854, 7.796023], [2.854, 2.854, 15.592046], [0.0, 0.0, 3.898011], [0.0, 0.0, 11.694034], [0.0, 0.0, 19.490057], [2.854, 2.854, 3.898011], [2.854, 2.854, 11.694034], [2.854, 2.854, 19.490057], [2.915907, 5.435128, 1.949006], [2.915907, 5.435128, 9.745029], [2.915907, 5.435128, 17.541052], [5.646093, 2.581128, 1.949006], [5.646093, 2.581128, 9.745029], [5.646093, 2.581128, 17.541052], [2.792093, 0.272872, 5.847017], [2.792093, 0.272872, 13.64304], [0.061907, 3.126872, 5.847017], [0.061907, 3.126872, 13.64304], [0.061907, 3.126872, 21.439063], [1.42703, 1.426978, 23.429444], [1.42703, 1.426978, 31.392229], [1.42703, 1.426978, 39.355014], [4.28103, 1.427022, 23.430076], [4.28103, 1.427022, 31.392861], [4.28103, 1.427022, 39.355646], [4.28103, 1.427022, 0.000316], [1.42697, 4.280978, 23.429444], [1.42697, 4.280978, 31.392229], [1.42697, 4.280978, 39.355014], [4.28097, 4.281022, 23.430076], [4.28097, 4.281022, 31.392861], [4.28097, 4.281022, 39.355646], [4.28097, 4.281022, 0.000316], [0.000495, 5.707918, 25.420456], [0.000495, 5.707918, 33.383241], [0.000495, 5.707918, 41.346026], [2.853505, 2.853918, 25.420456], [2.853505, 2.853918, 33.383241], [2.853505, 2.853918, 41.346026], [1.42703, 1.426978, 27.411468], [1.42703, 1.426978, 35.374253], [1.42703, 1.426978, 43.337038], [4.28103, 1.427022, 27.410836], [4.28103, 1.427022, 35.373621], [4.28103, 1.427022, 43.336406], [1.42697, 4.280978, 27.411468], [1.42697, 4.280978, 35.374253], [1.42697, 4.280978, 43.337038], [4.28097, 4.281022, 27.410836], [4.28097, 4.281022, 35.373621], [4.28097, 4.281022, 43.336406], [5.707505, 8.2e-05, 21.439063], [5.707505, 8.2e-05, 29.401848], [5.707505, 8.2e-05, 37.364633], [5.707505, 8.2e-05, 45.327418], [2.854495, 2.854082, 29.401848], [2.854495, 2.854082, 37.364633], [2.854495, 2.854082, 45.327418], [0.0, 0.0, 23.42976], [0.0, 0.0, 31.392545], [0.0, 0.0, 39.35533], [2.854, 2.854, 23.42976], [2.854, 2.854, 31.392545], [2.854, 2.854, 39.35533], [2.854, 2.854, 0.0], [0.0, 0.0, 27.411152], [0.0, 0.0, 35.373937], [0.0, 0.0, 43.336722], [2.854, 2.854, 27.411152], [2.854, 2.854, 35.373937], [2.854, 2.854, 43.336722], [2.854011, 5.707978, 25.420456], [2.854011, 5.707978, 33.383241], [2.854011, 5.707978, 41.346026], [5.707989, 2.853978, 25.420456], [5.707989, 2.853978, 33.383241], [5.707989, 2.853978, 41.346026], [2.853989, 2.2e-05, 21.439063], [2.853989, 2.2e-05, 29.401848], [2.853989, 2.2e-05, 37.364633], [2.853989, 2.2e-05, 45.327418], [1.1e-05, 2.854022, 29.401848], [1.1e-05, 2.854022, 37.364633], [1.1e-05, 2.854022, 45.327418]]}, "structure_after_relaxing_A": {"symbols": ["O", "O", "O", "O", "O", "O", "O", "O", "O", "O", "O", "O", "O", "O", "O", "O", "O", "O", "O", "O", "O", "O", "O", "O", "O", "O", "O", "O", "O", "O", "O", "O", "O", "Sn", "Sn", "Sn", "Sn", "Sn", "Sn", "Sn", "Sn", "Sn", "Sn", "Sn", "Ca", "Ca", "Ca", "Ca", "Ca", "Ca", "Ca", "Ca", "Ca", "Ca", "Ca", "O", "O", "O", "O", "O", "O", "O", "O", "O", "O", "O", "O", "O", "O", "O", "O", "O", "O", "O", "O", "O", "O", "O", "O", "O", "O", "O", "O", "O", "O", "O", "O", "O", "O", "O", "O", "O", "O", "O", "Nb", "Nb", "Nb", "Nb", "Nb", "Nb", "Nb", "Nb", "Nb", "Nb", "Nb", "Nb", "Nb", "K", "K", "K", "K", "K", "K", "K", "K", "K", "K", "K", "K", "K"], "cell": [[5.708, 0.0, 0.0], [0.0, 5.708, 0.0], [0.0, 0.0, 47.318114]], "positions": [[1.330591, 1.601444, 47.192513], [1.154721, 1.69049, 7.381518], [1.155312, 1.68557, 15.153753], [4.008721, 1.16351, 8.210528], [3.993354, 1.157502, 15.999988], [1.620017, 4.414206, 47.195022], [1.699279, 4.54449, 7.381518], [1.693157, 4.546455, 15.181787], [4.553279, 4.01751, 8.210528], [4.541602, 4.028937, 16.035451], [0.531264, 0.194738, 1.968472], [0.595169, 0.225787, 9.745029], [0.571847, 0.244374, 17.533171], [2.36885, 3.006531, 1.954729], [2.258831, 3.079787, 9.745029], [2.260708, 3.057358, 17.522693], [1.150458, 1.692212, 4.305891], [1.154721, 1.69049, 12.10854], [1.042848, 1.746949, 19.854024], [3.990319, 1.141376, 3.485771], [4.008721, 1.16351, 11.279529], [4.008133, 1.209035, 19.087877], [1.705431, 4.545044, 4.292869], [1.699279, 4.54449, 12.10854], [1.527001, 4.428517, 19.796743], [4.569689, 3.996109, 3.485121], [4.553279, 4.01751, 11.279529], [4.461661, 4.059964, 19.196053], [5.107422, 5.475051, 5.851478], [5.112831, 5.482213, 13.64304], [3.45707, 2.621641, 5.853684], [3.449169, 2.628213, 13.64304], [3.238419, 2.817929, 21.510589], [0.003632, -0.024059, 0.002947], [0.0, 0.0, 7.796023], [-0.008666, 0.012375, 15.589552], [2.854, 2.854, 7.796023], [2.848941, 2.850876, 15.586824], [-0.016313, 0.000517, 3.909522], [0.0, 0.0, 11.694034], [-0.015271, 0.020696, 19.477367], [2.868376, 2.85118, 3.914996], [2.854, 2.854, 11.694034], [2.775621, 2.826661, 19.487456], [2.875008, 5.464525, 1.913981], [2.915907, 5.435128, 9.745029], [2.894376, 5.430159, 17.538482], [5.669598, 2.616171, 1.917138], [5.646093, 2.581128, 9.745029], [5.628405, 2.622618, 17.603675], [2.785617, 0.26973, 5.843471], [2.792093, 0.272872, 13.64304], [0.067461, 3.125212, 5.846559], [0.061907, 3.126872, 13.64304], [-0.014016, 3.171666, 21.377455], [1.360489, 1.446889, 23.300608], [1.42703, 1.426978, 31.392229], [1.466107, 1.442431, 39.346994], [4.266347, 1.389835, 23.556584], [4.28103, 1.427022, 31.392861], [4.318542, 1.423069, 39.362036], [4.139736, 1.35461, 0.321953], [1.419733, 4.209106, 23.279774], [1.42697, 4.280978, 31.392229], [1.46638, 4.275031, 39.346231], [4.29617, 4.231395, 23.560301], [4.28097, 4.281022, 31.392861], [4.318223, 4.294429, 39.363215], [4.388354, 4.137218, 0.340116], [0.086793, 5.703732, 25.427372], [0.000495, 5.707918, 33.383241], [0.026205, 5.716856, 41.342985], [2.782972, 2.859951, 25.426074], [2.853505, 2.853918, 33.383241], [2.83096, 2.862247, 41.34271], [1.441504, 1.45753, 27.440967], [1.42703, 1.426978, 35.374253], [1.396594, 1.433739, 43.370194], [4.272139, 1.462252, 27.388763], [4.28103, 1.427022, 35.373621], [4.248069, 1.457017, 43.284971], [1.419534, 4.311738, 27.444952], [1.42697, 4.280978, 35.374253], [1.397812, 4.303067, 43.368338], [4.295872, 4.318309, 27.39182], [4.28097, 4.281022, 35.373621], [4.242442, 4.283947, 43.284415], [5.449361, -0.139779, 21.539621], [5.697842, 0.018757, 29.403829], [5.707505, 8.2e-05, 37.364633], [5.570858, 0.007362, 45.284481], [2.868284, 2.871038, 29.403695], [2.854495, 2.854082, 37.364633], [2.976982, 2.860427, 45.343108], [-0.027459, 0.168682, 23.439163], [0.0, 0.0, 31.392545], [-0.146339, 0.00461, 39.36968], [2.883509, 3.002533, 23.428416], [2.854, 2.854, 31.392545], [2.705882, 2.858549, 39.346244], [2.78548, 2.838486, -0.023386], [0.008225, -0.153291, 27.417508], [0.0, 0.0, 35.373937], [0.142466, 0.017174, 43.360044], [2.851367, 2.70086, 27.413762], [2.854, 2.854, 35.373937], [3.007105, 2.871161, 43.307322], [2.847422, 5.70067, 25.443957], [2.854011, 5.707978, 33.383241], [2.849346, 5.71865, 41.339836], [5.721427, 2.854584, 25.447123], [5.707989, 2.853978, 33.383241], [5.71569, 2.864397, 41.341739], [2.831288, 0.111064, 21.471217], [2.858396, -0.03597, 29.421874], [2.853989, 2.2e-05, 37.364633], [2.89336, 0.029726, 45.296004], [-0.000953, 2.817481, 29.421542], [1.1e-05, 2.854022, 37.364633], [0.022252, 2.891704, 45.298716]]}}, "run_times": ["r²SCAN relaxation of a strained layer in the DFT code, 4 runs (20 atoms): 18 to 67 s each on 16 vCPUs (AMD EPYC).", "r²SCAN bands and permittivity of a strained layer in the DFT code, 2 runs (20 atoms): 55 to 58 s each on 16 vCPUs (AMD EPYC).", "r²SCAN, HSE06, dielectric-dependent hybrid and spin–orbit levels of a strained layer in the DFT code, 2 runs (20 atoms): 85 to 91 s each on 16 vCPUs (AMD EPYC).", "r²SCAN relaxation of the superlattice (120 atoms): 324 s on 16 vCPUs (AMD EPYC)."]}